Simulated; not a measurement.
{"formula": "Sc4Au3Sn", "space_group": "R-3m", "property": "Bader charges", "method": {"name": "r²SCAN, with Bader's analysis of the density", "program": "our DFT code", "known_error": "In our tests on over 100 crystals, our DFT code's and VASP's mean charges of an element differed by 0.01 e in the median, and by about 0.3 e at most, in perchlorates, where our DFT code's match a calculation with all the electrons."}, "notes": ["Sites are numbered by element in the order of the structure's list, and are given only where an element's atoms differ by 0.05 e or more.", "A Bader charge is not an oxidation state: in a salt it's usually smaller, and in an alloy it also counts how the atoms share the space.", "Our own script averages the atoms' charges, and gives any maximum of the density on a bond between two like atoms of a non-metal or metalloid to those atoms.", "Electrons between the atoms, as in an electride, count as an atom's unless the density has a maximum there.", "The values leave out spin–orbit coupling."], "values": {"mean_charges_e": {"Sc": 1.6, "Au": -1.61, "Sn": -1.57}, "charges_of_unlike_sites_e": {"Sc1": 1.55, "Sc2": 1.65}, "mean_basin_volumes_Å3": {"Sc": 11.5, "Au": 28.0, "Sn": 33.1}}, "structure": {"cell": {"a": 4.808, "c": 24.451}, "sites": [["Sc", "6c", 0, 0, 0.1206], ["Sc", "6c", 0, 0, 0.3732], ["Au", "3a", 0, 0, 0], ["Au", "6c", 0, 0, 0.2594], ["Sn", "3b", 0, 0, 0.5]], "relaxed_in": "r²SCAN", "starting_structure": "a calculated one from the Alexandria database"}, "ground_state": {"method": "r²SCAN", "program": "our DFT code", "energy_above_hull_meV_per_atom": 50, "magnetic_order": "none"}, "run_times": {"this_property": ["Our DFT code, r²SCAN single point with Bader charges (8 atoms, 500 k-points): 20 s on 4 vCPUs (AMD EPYC)."]}}